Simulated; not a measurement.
{"formula": "Al2SeS2", "space_group": "C2/m", "property": "band gap under pressure", "method": {"name": "r²SCAN+rVV10, from cells of slightly less and more volume with the shape and atoms relaxed, at 0 K", "program": "our DFT code", "known_error": "In our tests of r²SCAN on nine mostly stiff crystals without moments, the gap's dE/d ln V was on average 1.0 eV from the measured one and its dE/dP 7 meV per GPa, though a soft crystal's error per GPa can be many times that."}, "notes": ["Its molecules, chains or layers are only weakly bound to one another, so the modulus, and any slope per GPa, is rough.", "The remaining notes are on the crystal's structure and ground state.", "The gap in r²SCAN+rVV10 is typically 20 to 30% too narrow, by our tests."], "caution": "Some of these results are doubtful; see the notes after them.", "values": {"gap_slope_with_pressure_meV_per_GPa": null, "gap_slope_with_log_volume_eV": null, "least_direct_gap_slope_with_log_volume_eV": null, "hydrostatic_bulk_modulus_GPa": 23.5}, "structure": {"cell": {"a": 19.707, "b": 3.573, "c": 6.043, "beta": 93.11}, "sites": [["Al", "4i", 0.1159, 0, 0.4247], ["Al", "4i", 0.3455, 0, 0.9915], ["Se", "4i", 0.2195, 0, 0.2323], ["S", "4i", 0.1094, 0, 0.7897], ["S", "4i", 0.4362, 0, 0.7384]], "relaxed_in": "r²SCAN+rVV10", "starting_structure": "a calculated one from the Alexandria database"}, "ground_state": {"method": "r²SCAN+rVV10", "program": "our DFT code", "energy_above_hull_meV_per_atom": 50, "band_gap_eV": 2.45, "magnetic_order": "none"}, "repeats": [{"of": "a calculation under pressure", "report": ["Where the record gives no value, any figure that this repeat has for it isn't a value either.", "This is VASP's calculation of the response to pressure, in r²SCAN+rVV10, after the crystal was relaxed again.", "Under pressure: with 2% less and more volume (steps of 0.02 in ln V), and the shape and atoms relaxed, the pressure changes by +0.55 and −0.39 GPa, which is a bulk modulus of 23.5 GPa.", "The r²SCAN+rVV10 gap changes by −48 meV when squeezed and by +58 meV when stretched, so dE/d ln V is 2.65 eV and dE/dP is −112.4 meV per GPa.", "The least direct gap changes by −66 meV when squeezed and by +84 meV when stretched. Those make no single slope. The squeezed side alone gives a dE/d ln V of 3.29 eV and the stretched side 4.19, and neither counts as a result.", "To allow for noise, this repeat takes a kink 1.5 times as large as a first run would. It may leave a strained cell's shape less fully relaxed, and doesn't refine its search for the band edges."], "run_times": {"this_calculation": ["The learned potential PET-OMat, finite-difference Hessian to precondition DFT's relaxation, 4 runs (10 atoms): 11 s each on 4 vCPUs (AMD EPYC), summing to 44 s."]}}], "notes_on_the_results": {"notes": ["With 2% less and more volume (steps of 0.02 in ln V), and the shape and atoms relaxed, the pressure changes by +0.55 and −0.39 GPa, which is a bulk modulus of 23.5 GPa. Each 1% of volume changes a by 0.81%, b by 0.04% and c by 0.15%, and the angles too.", "The r²SCAN+rVV10 gap changes by −45 meV when squeezed and by +56 meV when stretched. Those make no single slope. The squeezed side alone gives a dE/d ln V of 2.24 eV and the stretched side 2.82, and neither counts as a result.", "The least direct gap changes by −62 meV when squeezed and by +79 meV when stretched. Those make no single slope. The squeezed side alone gives a dE/d ln V of 3.08 eV and the stretched side 3.94, and neither counts as a result.", "The remaining notes are on the crystal's structure and ground state.", "Another structure of this formula, one from OQMD in space group I4_1md, lies 30 meV per atom below the crystal."]}, "run_times": {"this_property": ["Our DFT code, r²SCAN+rVV10 relaxation in a fixed cell, 9 runs (10 atoms, 225 k-points): from 10 s (1 step) to 45 s (6 steps) on 16 vCPUs, summing to 3.2 min.", "Our DFT code, r²SCAN+rVV10 single point with band energies, 3 runs (10 atoms, 60 k-points, bands at 78 k-points): 4 to 6 s each on 16 vCPUs, summing to 16 s.", "Together these used 56 vCPU-minutes."]}}